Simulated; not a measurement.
{"formula": "TiPtZn", "space_group": "P6_3/mmc", "property": "plasma frequency and Fermi velocity", "method": {"name": "r²SCAN", "program": "The DFT code and BoltzTraP2 26.3.1", "known_error": "In our tests on 28 metals, its plasma frequencies missed the measured ones by 13% in the median and were mostly too high, most of all in the magnets Fe and FeSn, at 1.7 and 2.6 times the measured."}, "notes": ["BoltzTraP2 interpolated the bands from 4063 irreducible k-points. The sums over the Fermi surface are at 300 K, without spin–orbit coupling, averaged over magnetic domains. The plasma frequency is Drude's, unscreened. All electrons are taken to have one mean free path λ, which isn't calculated. Correlations that make electrons heavier are left out.", "These are the figures of the magnetic order that is given, and can change much with that order."], "caution": "The crystal's structure or ground state is in some doubt; see the notes after the results.", "structure": {"cell": {"a": 4.394, "c": 5.316}, "sites": [["Ti", "2a", 0, 0, 0], ["Pt", "2c", "1/3", "2/3", 0.25], ["Zn", "2d", "1/3", "2/3", 0.75]], "relaxed_in": "r²SCAN", "starting_structure": "a calculated one, made by putting other elements into a structure from the Materials Project or the Crystallography Open Database and relaxing it with the learned potential PET-OMat"}, "values": {"plasma_frequency_eV": 3.83, "rms_fermi_velocity_1e5_m_per_s": 4.4, "resistivity_times_mean_free_path_1e-16_ohm_m2": 16.2, "lowest_plasma_frequency_eV": 3.49, "highest_plasma_frequency_eV": 3.99, "resistivity_times_mean_free_path_along_best_axis_1e-16_ohm_m2": 14.8, "resistivity_times_mean_free_path_along_worst_axis_1e-16_ohm_m2": 19.7}, "ground_state": {"method": "r²SCAN", "program": "dft", "energy_above_hull_meV_per_atom": 36, "magnetic_order": "antiferromagnetic"}, "notes_on_the_results": {"notes": ["The plasma frequency is 3.99 eV in the ab plane and 3.49 along c, with a root mean square of 3.83. On their own k-mesh, these sums have 0.43 states per eV and atom at the Fermi level.", "The resistivity times λ is 14.8 × 10⁻¹⁶ Ω m² in the ab plane and 19.7 along c, with a harmonic mean of 16.2.", "The remaining notes are on the crystal's structure and ground state.", "The crystal lies 36 meV per atom above another structure of this formula, one built by analogy with a form of TiNiZn, in space group Cmcm.", "Only some starts reach its moments, and DFT often gives such a metal moments that the real one lacks, so this one's may not be real.", "In its magnetic order, a distortion shifts atoms by up to 0.02 Å, which is averaged out in the structure that is given."]}, "run_times": {"this_property": ["r²SCAN single point with band energies, 17 runs (12 atoms, 864 k-points, spin-polarised): from 49 s (bands at 78 k-points) to 1.9 min (bands at 580 k-points) on 16 vCPUs (AMD EPYC), summing to 26 min.", "BoltzTraP2, band interpolation and Boltzmann transport, 4 runs (12 atoms): from 5 s (14 bands, 78 irreducible k-points) to 17 s (16 bands, 1,408 irreducible k-points) on 4 vCPUs (AMD EPYC), summing to 36 s.", "BoltzTraP2, band interpolation and Boltzmann transport (12 atoms, 16 bands, 4,063 irreducible k-points): 70 s on 32 vCPUs (AMD EPYC).", "Together these used 7.6 vCPU-hours."]}}